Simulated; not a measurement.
{"formula": "Cs2BiPaO6", "space_group": "Fm-3m", "property": "Bader charges", "method": {"name": "r²SCAN, with Bader's analysis of the density", "program": "our DFT code", "known_error": "In our tests on over 100 crystals, our DFT code's and VASP's mean charges of an element differed by 0.01 e in the median, and by about 0.3 e at most, in perchlorates, where our DFT code's match a calculation with all the electrons."}, "notes": ["A Bader charge is not an oxidation state: in a salt it's usually smaller, and in an alloy it also counts how the atoms share the space.", "Our own script averages the atoms' charges, and gives any maximum of the density on a bond between two like atoms of a non-metal or metalloid to those atoms.", "The values leave out spin–orbit coupling.", "The remaining notes are on the crystal's structure and ground state.", "Few compounds of Pa have been made, so a missing competing phase is likelier than usual.", "Where empty 5f levels set the gap, that in r²SCAN can be far narrower than a hybrid functional's, and we haven't tested it against measurement.", "With spin–orbit coupling a gap in r²SCAN is usually too narrow, so it needn't be nearer the real one than the gap without."], "values": {"mean_charges_e": {"Cs": 0.83, "Bi": 2.51, "Pa": 2.94, "O": -1.19}, "mean_basin_volumes_Å3": {"Cs": 27.0, "Bi": 13.4, "Pa": 15.5, "O": 13.8}}, "structure": {"cell": {"a": 8.715}, "sites": [["Cs", "8c", 0.25, 0.25, 0.25], ["Bi", "4a", 0, 0, 0], ["Pa", "4b", 0.5, 0.5, 0.5], ["O", "24e", 0.2488, 0, 0]], "relaxed_in": "r²SCAN", "starting_structure": "a calculated one from the Alexandria database"}, "ground_state": {"method": "r²SCAN", "program": "our DFT code", "energy_above_hull_meV_per_atom": 26, "magnetic_order": "none"}, "run_times": {"this_property": ["Our DFT code, r²SCAN single point with Bader charges (10 atoms, 6×6×6 k-mesh): 7 s on 4 vCPUs (AMD EPYC)."]}}